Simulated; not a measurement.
{"formula": "CsPaH2Cl8", "space_group": "P-1", "property": "electric field gradients and quadrupole couplings", "method": {"name": "r²SCAN+rVV10", "program": "dft", "known_error": "In our tests on 74 crystals, 83 quadrupole couplings of various elements lay typically 10% from the measured ones, and within 25% four times in five, though small ones can be far off."}, "notes": ["The gradients are for atoms at rest. Vzz is the tensor's principal value of largest size. A coupling is the size of eQVzz/h, for the isotope's tabulated quadrupole moment Q (Stone, IAEA, INDC(NDS)-0833, 2021). A site's number counts its element's sites in the structure's order. The gradients are calculated with harder PAW data than usual, which can change the gradients at elements other than Pa by about a tenth.", "Spin–orbit coupling is left out, which can move the gradients at and beside Pa. In our tests it moved some heavy elements' by next to nothing, and Bi's in Bi₂Se₃ by over half.", "Our tests had no ²H.", "The remaining notes are on the crystal's structure and ground state.", "Few compounds of Pa have been made, so a missing competing phase is likelier than usual.", "Where empty 5f levels set the gap, that in r²SCAN+rVV10 can be far narrower than a hybrid functional's, and we haven't tested it against measurement.", "With spin–orbit coupling a gap in r²SCAN+rVV10 is usually too narrow, so it needn't be nearer the real one than the gap without."], "caution": "Some of these results are doubtful; see the notes after them.", "values": {"sites": {"Cs": {"Vzz_1e21_V_per_m2": -2.1, "asymmetry": 0.39, "isotope": "133Cs", "quadrupole_coupling_size_MHz": 0.174, "highest_NQR_line_MHz": 0.037}, "Pa": {"Vzz_1e21_V_per_m2": -5.32, "asymmetry": 0.68, "Vzz_axis": "at 35° to its shortest bond (to Cl)"}, "H": {"Vzz_1e21_V_per_m2": 2.29, "asymmetry": 0.01, "isotope": "2H", "quadrupole_coupling_size_MHz": 0.158, "highest_NQR_line_MHz": 0.119}, "Cl1": {"Vzz_1e21_V_per_m2": 30.0, "asymmetry": 0.08, "isotope": "35Cl", "quadrupole_coupling_size_MHz": 59.3, "highest_NQR_line_MHz": 29.7}, "Cl2": {"Vzz_1e21_V_per_m2": 3.69, "asymmetry": 0.36, "isotope": "35Cl", "quadrupole_coupling_size_MHz": 7.29, "highest_NQR_line_MHz": 3.72}, "Cl3": {"Vzz_1e21_V_per_m2": -3.68, "asymmetry": 0.96, "isotope": "35Cl", "quadrupole_coupling_size_MHz": 7.28, "highest_NQR_line_MHz": 4.16}, "Cl4": {"Vzz_1e21_V_per_m2": 3.9, "asymmetry": 0.48, "isotope": "35Cl", "quadrupole_coupling_size_MHz": 7.71, "highest_NQR_line_MHz": 4.0}}}, "structure": {"cell": {"a": 6.46, "b": 6.364, "c": 8.215, "alpha": 81.78, "beta": 104.48, "gamma": 98.45}, "sites": [["Cs", "1a", 0, 0, 0], ["Pa", "1f", 0.5, 0, 0.5], ["H", "2i", 0.1629, 0.589, 0.7302], ["Cl", "2i", 0.2207, 0.5487, 0.8931], ["Cl", "2i", 0.3239, 0.3175, 0.3268], ["Cl", "2i", 0.1293, 0.7758, 0.4516], ["Cl", "2i", 0.5509, 0.8893, 0.2273]], "relaxed_in": "r²SCAN+rVV10", "starting_structure": "a calculated one from the Alexandria database"}, "ground_state": {"method": "r²SCAN+rVV10", "program": "dft", "energy_above_hull_meV_per_atom": 8, "magnetic_order": "none"}, "notes_on_the_results": {"notes": ["Where the asymmetry is near 1, Vzz's sign and axis say little.", "The remaining notes are on the crystal's structure and ground state.", "The crystal's relaxation moved far from the starting structure.", "The crystal's strongest bonds, judged by their lengths, formed chains before its relaxation, and now form a three-dimensional network."]}, "run_times": {"this_property": ["r²SCAN+rVV10 single point with electric field gradients (12 atoms, 120 k-points, 800 eV cutoff): 75 s on 16 vCPUs (Intel Xeon)."]}}